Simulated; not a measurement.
{"formula": "InGa2Br8", "space_group": "C2/m", "property": "band gap", "method": {"name": "HSE06, without phonons or spin–orbit coupling", "program": "dft", "known_error": "We have no test on such magnets, and in our tests on 44 magnetic insulators of 3d metals HSE06 missed the measured gap by 0.7 eV on average."}, "notes": ["Whether the gap is direct is judged in the zone of the magnetic cell, which is twice as large as the crystal's primitive cell and folds its bands.", "HSE06 with spin–orbit coupling isn't set up here for magnets.", "Spin–orbit coupling, which is left out, may change this gap.", "The remaining notes are on the crystal's structure and ground state.", "r²SCAN+rVV10 can choose the wrong magnetic order, or give one to a crystal that really has none."], "caution": "The crystal's structure or ground state is in some doubt; see the notes after the results.", "structure": {"cell": {"a": 13.647, "b": 8.066, "c": 6.537, "beta": 95.54}, "sites": [["In", "2a", 0, 0, 0], ["Ga", "4i", 0.1862, 0, 0.6329], ["Br", "4i", 0.1817, 0, 0.271], ["Br", "4i", 0.348, 0, 0.7641], ["Br", "8j", 0.0967, 0.2304, 0.7415]], "relaxed_in": "r²SCAN+rVV10", "starting_structure": "a calculated one from the Alexandria database"}, "values": {"band_gap_eV": 0.89, "gap_type": "indirect", "least_direct_gap_eV": 0.97, "band_gap_with_spin_orbit_eV": null, "sizes_of_the_largest_moments_within_atomic_spheres_μB": {"In": 0.33}}, "ground_state": {"method": "r²SCAN+rVV10", "program": "dft", "energy_above_hull_meV_per_atom": 62, "band_gap_eV": 0.41, "magnetic_order": "antiferromagnetic"}, "notes_on_the_results": {"notes": ["The remaining notes are on the crystal's structure and ground state.", "The crystal's relaxation moved far from the starting structure."]}, "run_times": {"this_property": ["HSE06 single point with band energies (22 atoms, 16 k-points, bands at 4 k-points, spin-polarised): 70 s on 32 vCPUs (Intel Xeon)."]}}